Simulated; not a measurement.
{"formula": "Sr2PdAl7", "space_group": "P-4m2", "property": "electric field gradients and quadrupole couplings", "method": {"name": "r²SCAN", "program": "our DFT code", "known_error": "In our tests on 74 crystals, 83 quadrupole couplings of various elements lay typically 10% from the measured ones, and within 25% four times in five, though small ones can be far off."}, "notes": ["The gradients are for atoms at rest. Vzz is the tensor's principal value of largest size. A coupling is the size of eQVzz/h, for the isotope's tabulated quadrupole moment Q (Stone, IAEA, INDC(NDS)-0833, 2021). A site's number counts its element's sites in the structure's order.", "The gradient at Pd is what is left of large parts that cancel. In our repeats of gradients over 0.3 × 10²¹ V/m² that passed our other checks, our DFT code's and VASP's sizes differed by over a quarter at 3 of 36 sites of Pd and 12 of 55 of Pt."], "caution": "Some of these results are doubtful; see the notes after them.", "structure": {"cell": {"a": 4.358, "c": 11.308}, "sites": [["Sr", "2g", 0, 0.5, 0.2448], ["Pd", "1a", 0, 0, 0], ["Al", "1b", 0.5, 0.5, 0], ["Al", "1c", 0.5, 0.5, 0.5], ["Al", "1d", 0, 0, 0.5], ["Al", "2g", 0, 0.5, 0.64], ["Al", "2g", 0, 0.5, 0.8762]], "relaxed_in": "r²SCAN", "starting_structure": "a calculated one from the Alexandria database"}, "values": {"sites": {"Sr": {"Vzz_1e21_V_per_m2": -1.65, "asymmetry": 0.64, "isotope": "87Sr", "quadrupole_coupling_size_MHz": 12.2, "highest_NQR_line_MHz": 1.96}, "Pd": {"Vzz_1e21_V_per_m2": -1.99, "asymmetry": 0.0, "isotope": "105Pd", "quadrupole_coupling_size_MHz": 31.8, "highest_NQR_line_MHz": 9.54}, "Al1": {"Vzz_1e21_V_per_m2": -1.51, "asymmetry": 0.0, "Vzz_axis": "along c", "isotope": "27Al", "quadrupole_coupling_size_MHz": 5.36, "highest_NQR_line_MHz": 1.61}, "Al2": {"Vzz_1e21_V_per_m2": -1.7, "asymmetry": 0.0, "Vzz_axis": "along c", "isotope": "27Al", "quadrupole_coupling_size_MHz": 6.01, "highest_NQR_line_MHz": 1.8}, "Al3": {"Vzz_1e21_V_per_m2": -1.66, "asymmetry": 0.0, "Vzz_axis": "along c", "isotope": "27Al", "quadrupole_coupling_size_MHz": 5.88, "highest_NQR_line_MHz": 1.77}, "Al4": {"Vzz_1e21_V_per_m2": -0.96, "asymmetry": 0.11, "Vzz_axis": "along c (towards a neighbouring Al)", "isotope": "27Al", "quadrupole_coupling_size_MHz": 3.42, "highest_NQR_line_MHz": 1.02}, "Al5": {"Vzz_1e21_V_per_m2": 0.19, "asymmetry": 0.63, "Vzz_axis": "along c (towards a neighbouring Al)", "isotope": "27Al", "quadrupole_coupling_size_MHz": 0.687, "highest_NQR_line_MHz": 0.193}}}, "ground_state": {"method": "r²SCAN", "program": "our DFT code", "energy_above_hull_meV_per_atom": 45, "magnetic_order": "none"}, "notes_on_the_results": {"notes": ["At Al5, a coarser mesh of k-points changes the gradient by 8%.", "By Löwdin's projections, Al1's p orbital along the axis of Vzz holds 0.83 electrons, and the two across it 0.73 each on average; Al2's p orbital along the axis of Vzz holds 0.80 electrons, and the two across it 0.65 each on average; Al3's p orbital along the axis of Vzz holds 0.79 electrons, and the two across it 0.65 each on average. These counts move charge from anions to cations, so they compare only between sites with like neighbours, and to about 0.03 electron. In our tests an imbalance of under 0.2 electron followed the gradient poorly.", "At Sr and Pd, a coarser mesh of k-points may change the gradient by up to a quarter, or by 0.04 × 10²¹ V/m² where it is small."]}, "run_times": {"this_property": ["Our DFT code, r²SCAN single point with electric field gradients (10 atoms, 1,690 k-points): 9 s on 16 vCPUs (AMD EPYC).", "Our DFT code, r²SCAN single point with electric field gradients (10 atoms, 864 k-points): 48 s on 4 vCPUs (Intel Xeon).", "Our DFT code, r²SCAN single point (10 atoms, 384 k-points): 36 s on 4 vCPUs (Intel Xeon).", "Together these used 8.0 vCPU-minutes."]}}